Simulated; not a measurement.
{"formula": "Sr(IO3)2·H2O", "space_group": "C2/c", "property": "spin–orbit splittings at the band edges", "method": {"name": "r²SCAN with spin–orbit coupling", "program": "dft", "known_error": "In our tests on 11 semiconductors with no atom heavier than tellurium, r²SCAN's split-off energies were typically 5% under the measured ones (in Carrier and Wei, arXiv:cond-mat/0403409), while its gaps are usually too narrow, and its spin splittings have had only one test against measurement (Sakano et al., arXiv:1205.3005)."}, "notes": ["The bands, and so the gap, were made self-consistent with spin–orbit coupling, with no atom moved.", "The crystal has an inversion, which with time reversal keeps every level twofold, so no band's spins are split.", "Coordinates of k are in the reciprocal axes of the conventional cell.", "The remaining notes are on the crystal's structure and ground state.", "The gap in r²SCAN is typically 20 to 30% too narrow, by our tests."], "structure": {"cell": {"a": 13.26, "b": 7.738, "c": 8.906, "beta": 133.09}, "sites": [["Sr", "4e", 0, 0.1589, 0.25], ["H", "8f", 0.0269, 0.2384, 0.8618], ["I", "8f", 0.1889, 0.4674, 0.704], ["O", "4e", 0, 0.8338, 0.25], ["O", "8f", 0.0816, 0.3372, 0.0926], ["O", "8f", 0.1437, 0.0667, 0.621], ["O", "8f", 0.183, 0.4132, 0.5001]], "relaxed_in": "r²SCAN", "starting_structure": "a measured one from the Crystallography Open Database"}, "values": {"r²SCAN_gap_without_the_coupling_eV": 4.14, "r²SCAN_gap_with_the_coupling_eV": 4.09, "valence_top_at": "Γ", "conduction_bottom_at": "zone-boundary point k = (0.5, 0.5, 0)", "valence_spin_splitting_meV": 0, "valence_spin_splitting_coefficient_α_eV_Å": 0, "conduction_spin_splitting_meV": 0, "conduction_spin_splitting_coefficient_α_eV_Å": 0}, "ground_state": {"method": "r²SCAN", "program": "dft", "energy_above_hull_meV_per_atom": 5, "magnetic_order": "none"}, "notes_on_the_results": {"notes": ["Without the coupling, the valence edge at Γ has three levels within 230 meV. With it, the second pair of levels there lies 211 meV lower than the first, and the third 232 meV lower. The closest fit to one threefold level has a split-off energy of 19 meV. That doesn't count as a value, since unrelated levels can fit so small an energy by chance.", "Without the coupling, the conduction edge isn't a threefold level that lies clear of the other bands, so it gets no split-off energy."]}, "run_times": {"this_property": ["r²SCAN+SOC single point with band energies (24 atoms, 3×3×3 k-mesh, with a search for the band edges over many further k-points): 20 s on 16 vCPUs (AMD EPYC)."]}}